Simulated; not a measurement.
{"formula": "K2InUBr6", "space_group": "C2/m", "property": "relaxed structure and formation energy", "method": {"name": "r²SCAN+U (U = 1 eV on uranium)", "program": "dft", "known_error": "On oxides and halides of Ce and uranium in our tests, it missed measured formation enthalpies by 0.04 eV per atom on average."}, "notes": ["A learned potential took the relaxation's first steps, and DFT finished it. No distortion of lower symmetry was looked for, except any that an order of spins or orbitals brings, so the crystal may be unstable against one.", "The values with spin–orbit coupling rest on a further run, with no atom moved and the spins started along c. All the others leave it out.", "The hull is built from a list of measured and predicted phases of these elements, in the same method. Most of those were relaxed by a learned potential and then loosely by DFT, which in a few left the potential's cell as it was.", "The energies of the metals with a U, and of O₂, F₂ and Cl₂, each have a shift that is fitted to measured formation enthalpies.", "A label such as Br1 counts that element's sites, in the structure's order.", "Our list of phases has no other structure of this formula, so none was compared.", "The moments on uranium are the spins alone, without the orbital moment, which opposes the spin and is usually as large or larger. The real moments on uranium, and their order, may be quite different, or they may vanish.", "Uranium has no stable isotope, so this crystal is radioactive.", "The formation energy isn't corrected for spin–orbit coupling.", "In our tests on UO₂, CeO₂ and CeF₃, the gap in r²SCAN+U was about 1 to 3 eV too narrow (against the measured gaps in Chen and Kaltsoyannis, J. Phys. Chem. C 126, 11426, 2022; Lukens et al., Chemical Science, 2023; and Itoh et al., Journal of Luminescence, 2009).", "With spin–orbit coupling a gap in r²SCAN+U is usually too narrow, so it needn't be nearer the real one than the gap without.", "r²SCAN+U can choose the wrong magnetic order, or give one to a crystal that really has none."], "caution": "Some of these results are doubtful; see the notes after them.", "values": {"formation_energy_eV_per_atom": -1.649, "energy_above_hull_meV_per_atom": 60, "band_gap_eV": 2.25, "gap_is_direct": false, "least_direct_gap_eV": 2.28, "density_g_per_cm3": 3.8, "volume_Å3_per_atom": 39.82, "magnetic_order": "ferromagnetic", "kind_of_order_is_decided_in_this_method": false, "net_moment_μB_per_formula_unit": 3.0, "band_gap_with_spin_orbit_eV": 1.97, "dimensions_of_bonding": 3, "is_polar": false, "nearest_neighbours_Å": {"U–Br": 2.92, "In–Br": 3.22, "K–Br": 3.3}, "neighbours": {"K": "5 Br (1 at 3.30, 2 at 3.36 and 2 at 3.39 Å) [distorted KBr₅ square pyramid]", "In": "6 Br (4 at 3.22 and 2 at 3.32 Å) [InBr₆ octahedron, angles 82 to 98°]", "U": "6 Br (4 at 2.92 and 2 at 2.93 Å) [UBr₆ octahedron]", "Br1": "1 U at 2.93 Å, 1 K at 3.30 Å and 1 In at 3.32 Å", "Br2": "1 U at 2.92 Å, 1 In at 3.22 Å and 2 K at 3.36 and 3.39 Å"}, "lowest_mixture_of_other_formulas": [{"formula": "K2UBr5", "space_group": "Pnma", "share_of_atoms": 0.8, "formation_energy_eV_per_atom": -1.945, "structure_is_from": "the Materials Project"}, {"formula": "InBr", "space_group": "Cmcm", "share_of_atoms": 0.2, "formation_energy_eV_per_atom": -0.765, "structure_is_from": "the Materials Project"}], "energy_above_that_mixture_meV_per_atom": 60}, "structure": {"cell": {"a": 14.008, "b": 8.307, "c": 8.234, "beta": 123.78}, "sites": [["K", "4i", 0.2488, 0, 0.7134], ["In", "2a", 0, 0, 0], ["U", "2d", 0, 0.5, 0.5], ["Br", "4i", 0.2718, 0, 0.1341], ["Br", "8j", 0.079, 0.2551, 0.3464]], "relaxed_in": "r²SCAN+U (U = 1 eV on uranium)", "before_relaxation": {"source": "a calculated one from the Alexandria database", "space_group": "C2/m", "cell": {"a": 14.121, "b": 8.412, "c": 8.23, "beta": 124.03}, "sites": [["K", "4i", 0.2492, 0, 0.7118], ["In", "2a", 0, 0, 0], ["U", "2d", 0, 0.5, 0.5], ["Br", "4i", 0.2732, 0, 0.1352], ["Br", "8j", 0.0774, 0.2584, 0.3462]]}}, "notes_on_the_results": {"notes": ["Through its 6 Br, In shares corners with 6 U. Through its 6 Br, U shares corners with 6 In. That count leaves out K.", "The formation energy is relative to bcc K, tetragonal In, uranium's fitted energy and solid Br₂.", "The magnetic order is undecided, since the lowest states are too close to rank with confidence. The spins lie 8.1 Å or more apart and hardly couple, so they would be paramagnetic at all but the lowest temperatures.", "The gap depends on the order: in r²SCAN+U and on the same k-points, another state, with opposed spins and no net moment, has a gap that is 0.14 eV wider.", "Occupations of the f shells' natural orbitals, out of 1 for each spin, with U = 1 eV on uranium: U, majority 1.00 × 3, 0.04 × 3, 0.00 and minority 0.04, 0.03 × 2, 0.01 × 3, 0.00. These 5f orbitals are found without spin–orbit coupling, which would mix them, so the real states are combinations of them.", "The electrons with a U may settle in several states, and this is the lowest that a search found in this cell.", "The band gap is indirect, from the zone-boundary point k = (0.5, 0.5, 0) to the zone-boundary point k = (0, 0, 0.5). Both edges of the gap belong to the majority spin. The least direct gap within one spin lies at the zone-boundary point k = (0, 0, 0.5). Here k is in the reciprocal axes of the conventional cell."]}, "run_times": {"relaxation_and_ground_state": ["The learned potential PET-OMat, first guess at the structure, which DFT may not use (10 atoms): 10 s on 4 vCPUs (AMD EPYC).", "r²SCAN+U single point, 11 runs: from 28 s (10 atoms, 16 k-points, spin-polarised, light settings) to 57 s (20 atoms, 12 k-points, spin-polarised, light settings) on 4 vCPUs (Intel Xeon), summing to 7.5 min.", "r²SCAN+U single point, 4 runs (20 atoms, spin-polarised, light settings): from 10 s (15 k-points) to 39 s (16 k-points) on 16 vCPUs, summing to 98 s.", "r²SCAN+U search for the lowest filling of the orbitals, 2 runs (10 atoms, 6 k-points, spin-polarised, light settings): 25 to 43 s each on 4 vCPUs (Intel Xeon).", "r²SCAN+U relaxation, 4 runs (spin-polarised): from 40 s (10 atoms, 105 k-points, 2 steps) to 2.2 min (20 atoms, 60 k-points, 2 steps) on 16 vCPUs, summing to 5.6 min.", "r²SCAN+U single point with band energies, 2 runs (10 atoms, 120 k-points, spin-polarised): 47 s (bands at 45 k-points) and 93 s (bands at 74 k-points) on 16 vCPUs (Intel Xeon).", "r²SCAN+U single point with band energies (10 atoms, 16 k-points, bands at 9 k-points, spin-polarised): 66 s on 4 vCPUs (Intel Xeon).", "r²SCAN+U+SOC single point with band energies, 2 runs (10 atoms, 16 k-points): 77 s (bands at 9 k-points) and 6.4 min (with a search for the band edges over many further k-points) on 16 vCPUs (Intel Xeon).", "Together these used 5.3 vCPU-hours."]}}